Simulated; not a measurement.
{"film": "amorphous SiO₂ of low density", "guest": "Mo", "charge": "0", "method": "Plane-wave PAW DFT in our DFT code, at Γ, in fixed periodic cells with one added atom of the guest. Many starts were proposed by a learned potential, and r²SCAN found every structure here, with a cutoff of 330 eV, coarse grids and a held total spin. Energies are single points at those structures, with a free spin and the program's search for lower electronic states, in r²SCAN, r²SCAN+rVV10 and PBEsol at 570 eV, and in HSE06 and DD-PBE0 at 510 eV. (The cutoffs are smooth, and the program's warnings quote their upper ends, 10% higher.) Another method may prefer another site, spin or path than r²SCAN's. DD-PBE0 is PBE0 with 1/ε∞ of exact exchange, here 0.51. A full shell with a wide gap was tested for a magnetic state only in r²SCAN. There is no spin–orbit coupling, and no thermal or zero-point term. A cell's highest filled and lowest empty Kohn–Sham levels are given where they lie at the guest, shifted for its images, which can put them outside the gap.", "cells": "The film is modelled by 5 periodic cells, with no surface, which were chosen from 12 for a low energy and a wide gap. Each was built from chosen groups, with no dangling bond, by Wooten, Winer and Weaire's bond switching on our own rough springs, at a chosen 1.8 g/cm³, so its chemistry is assumed, and a deposited film has more defects. The learned potential PET-MAD-S 1.6 then relaxed each, with or without a brief anneal, and kept whichever of 60 or more local disturbances lowered it, and r²SCAN+rVV10 relaxed it to zero stress. This record uses 2 of them.", "check_against_measurements": "This film and charge haven't been checked. In the method's main check, which it missed, singly charged ions' barriers in SiO₂ and As₂Se₃ were about a quarter too low. Six looser comparisons were from 56% too low to 31% too high, and four disputed or doubtful measurements were missed by factors of 2 to 9.", "known_errors": "Cells' barriers scatter by a median 21% of their mean. A missed chain leaves a barrier too high, and a missed site too low. Searched twice as hard from another seed, 11 barriers under 2.8 eV moved by a mean of 7% (37% at worst). Higher ones are usually too high: 11 moved by a mean of 12% (39% at worst), mostly downwards. The RPA, at r²SCAN's structures, differed from 113 full shells' barriers by a mean of 4%, and VASP's r²SCAN from 14 barriers by 1%. In cells four times as large, 9 barriers at charge +1 moved by a mean of 1.4%, and 3 other saddles weren't found again. Real films have rarer and deeper traps, and other defects, than a few small cells do.", "film_alone": {"atoms_in_a_cell": {"Si": 36, "O": 72}, "density_g_per_cm3": 1.97, "r²SCAN_permittivity_at_Γ_as_a_median_of_three_cells": {"static": 3.31, "optical": 1.98}, "gap_at_Γ_eV": {"r²SCAN": 6.48, "r²SCAN+rVV10": 6.36, "PBEsol": 5.73, "HSE06": 7.53, "DD-PBE0": 10.99}}, "definitions": "A cell's barrier is the highest top on the lowest chain of hops found that takes the guest from its lowest site to a site at least 10 Å away, and counts from the lowest site. The search, in r²SCAN, pulled the guest from the low sites in many directions, ran elastic bands between some of them, converged the saddles that mattered, and relaxed to both sides of each. The other methods were run only at the first site and r²SCAN's one or two highest tops, so they can miss their own highest. It's that atom's own barrier, with no field and no other defect. The charge is the whole cell's, and the barrier has no correction for its images. The film's strain energy is that of its atoms as they stand, with the guest taken away, over the untouched film. Its lasting change compares the last site with the first, each emptied and relaxed. Two of the film's atoms count as bonded up to 0.33 Å over their covalent radii's sum, unless both are Si, Ge, B or P and they share two or more N, O or C neighbours. A bond is listed as broken or made only if their distance also changes by over 0.5 Å, and a metal's contacts with metals, Si or Ge aren't listed.", "this_charge's_mean_energy_over_the_stablest_at_mid-gap_eV": {"r²SCAN": 0.4, "HSE06": 0.83}, "mean_barrier_eV": {"r²SCAN": 2.03, "r²SCAN+rVV10": 1.98, "PBEsol": 1.79, "HSE06": 2.1, "DD-PBE0": 2.23}, "methods_spread_percent_of_r²SCAN's": 22, "methods_agree_on_the_cells'_order": false, "rates": {"about": "log₁₀ of the rate a second of such a move, from each method's mean barrier, with an assumed prefactor of 10¹³ a second, no field, and the film and the charge unchanged. An error of 0.2 eV is 1.5 powers of ten at 400 °C.", "100 °C": {"r²SCAN": -14.4, "r²SCAN+rVV10": -13.7, "PBEsol": -11.2, "HSE06": -15.4, "DD-PBE0": -17.1, "r²SCAN's_slowest_and_fastest_cells": [-16.2, -12.7]}, "400 °C": {"r²SCAN": -2.2, "r²SCAN+rVV10": -1.8, "PBEsol": -0.4, "HSE06": -2.7, "DD-PBE0": -3.7, "r²SCAN's_slowest_and_fastest_cells": [-3.2, -1.2]}}, "by_cell": {"cell 1": {"search": "11 paths that a learned potential proposed, 184 pulls (4 of them drawing together atoms of the film that had lost a bond) and 9 bands met 107 sites and 25 converged saddles, in 8,145 force calls, of which the last 3,933 gained little or nothing.", "barrier_eV": {"r²SCAN": 2.16, "r²SCAN+rVV10": 2.11, "PBEsol": 1.67, "HSE06": 2.26, "DD-PBE0": 2.52}, "r²SCAN": {"lowest_site": {"film's_bonds_changed": {"broken": {"Si–O": 1}}, "neighbours_Å": "O 1.99, Si 2.48, O 2.73", "guest's_Bader_charge_e": 0.92, "cell's_moment_μB": 4.0, "guest's_Hirshfeld_moment_μB": 3.57, "highest_filled_level": {"over_the_film's_valence_edge_eV": 3.28, "share_on_the_guest": 0.75}, "lowest_empty_level": {"over_the_film's_valence_edge_eV": 5.72, "share_on_the_guest": 0.71}, "film's_strain_energy_eV": 5.49, "atoms_within_3.6_Å_of_the_guest_xyz": "O 0.13 1.90 0.58; Si -0.20 -0.50 2.42; O 0.06 -2.56 -0.97; O -1.53 -0.99 -2.23; O -2.66 0.87 -0.81; O 0.86 0.49 3.19; O 0.33 -2.04 2.66; Si -0.75 3.03 1.28; Si -1.11 -2.56 -2.11; Si -2.97 -0.27 -1.91"}, "highest_top": {"distance_from_the_lowest_site_Å": 1.6, "film's_bonds_changed_since_then": {"made": {"Si–O": 1}}, "neighbours_Å": "O 1.98, O 2.35, O 2.52", "guest's_Bader_charge_e": 0.65, "cell's_moment_μB": 4.0, "guest's_Hirshfeld_moment_μB": 3.32, "highest_filled_level": {"over_the_film's_valence_edge_eV": 3.92, "share_on_the_guest": 0.45}, "lowest_empty_level": {"over_the_film's_valence_edge_eV": 5.23, "share_on_the_guest": 0.43}, "film's_strain_energy_eV": 2.44, "atoms_within_3.6_Å_of_the_guest_xyz": "O 0.91 0.05 1.76; O 0.19 -1.78 -1.52; O -1.08 0.30 -2.26; Si 0.18 1.75 1.88; Si 1.74 -1.45 1.31; Si -0.87 -1.30 -2.65; O 0.15 3.05 0.83; O 2.39 -2.11 -0.06; Si 1.57 -2.66 -1.31; O 0.93 -2.71 1.96; O -1.13 1.71 2.87"}, "hops": [{"top_eV": 1.63, "neighbours_at_the_top_Å": "Si 2.32, O 2.38, O 2.42, O 2.49, O 2.72", "next_site_eV": 0.17, "neighbours_there_Å": "O 1.96, O 2.29, Si 2.47, O 2.64", "guest_moves_Å": 1.3, "film's_largest_move_Å": 1.6}, {"top_eV": 2.16, "neighbours_at_the_top_Å": "O 1.98, O 2.35, O 2.52", "next_site_eV": 0.27, "neighbours_there_Å": "O 1.94, O 2.21, Si 2.49", "guest_moves_Å": 0.7, "film's_largest_move_Å": 2.3}, {"top_eV": 0.93, "neighbours_at_the_top_Å": "O 1.94, O 2.40, Si 2.50", "next_site_eV": 0.21, "neighbours_there_Å": "O 1.99, O 2.23, Si 2.49, O 2.76", "guest_moves_Å": 1.9, "film's_largest_move_Å": 1.3, "lesser_sites_passed": 1}, {"top_eV": 1.82, "neighbours_at_the_top_Å": "O 2.22, O 2.24, Si 2.49, O 2.58", "next_site_eV": 1.55, "neighbours_there_Å": "O 2.25, O 2.25, Si 2.63", "guest_moves_Å": 2.1, "film's_largest_move_Å": 1.1}, {"top_eV": 0.84, "neighbours_at_the_top_Å": "O 2.50", "next_site_eV": 0.6, "neighbours_there_Å": "none (the nearest is O at 3.17)", "guest_moves_Å": 12.2, "film's_largest_move_Å": 0.7, "lesser_sites_passed": 11}], "film's_bonds_changed_at_the_end": {"made": {"Si–O": 1}}, "lasting_change_in_the_film_eV": 0.0}}, "cell 2": {"search": "9 paths that a learned potential proposed, 205 pulls (11 of them drawing together atoms of the film that had lost a bond) and 17 bands met 109 sites and 19 converged saddles, in 8,829 force calls, of which the last 4,196 gained little or nothing.", "barrier_eV": {"r²SCAN": 1.9, "r²SCAN+rVV10": 1.85, "PBEsol": 1.91, "HSE06": 1.93, "DD-PBE0": 1.95}, "r²SCAN": {"lowest_site": {"film's_bonds_changed": {"broken": {"Si–O": 1}}, "neighbours_Å": "O 1.98, O 2.36, Si 2.47", "guest's_Bader_charge_e": 0.93, "cell's_moment_μB": 4.0, "guest's_Hirshfeld_moment_μB": 3.44, "highest_filled_level": {"over_the_film's_valence_edge_eV": 3.54, "share_on_the_guest": 0.75}, "lowest_empty_level": {"over_the_film's_valence_edge_eV": 5.9, "share_on_the_guest": 0.72}, "film's_strain_energy_eV": 5.16, "atoms_within_3.6_Å_of_the_guest_xyz": "O -0.48 -1.10 -1.57; O 0.95 1.48 1.57; Si 2.37 -0.69 -0.09; O 0.59 -2.71 1.28; O -2.45 1.86 0.66; O 0.60 2.06 -2.47; O 0.06 3.30 -0.07; Si 0.25 -1.68 -2.85; O 3.05 -0.18 1.33; Si 0.28 3.00 1.51; Si 2.60 1.27 1.80; O 3.17 0.07 -1.29; Si -0.39 3.03 -1.62; O -1.85 2.35 -1.78; O 2.73 -2.30 -0.13"}, "highest_top": {"distance_from_the_lowest_site_Å": 1.9, "film's_bonds_changed_since_then": {"made": {"Si–O": 1}}, "neighbours_Å": "O 2.12, O 2.28", "guest's_Bader_charge_e": 0.45, "cell's_moment_μB": 4.0, "guest's_Hirshfeld_moment_μB": 3.89, "highest_filled_level": {"over_the_film's_valence_edge_eV": 5.35, "share_on_the_guest": 0.43}, "film's_strain_energy_eV": 0.76, "atoms_within_3.6_Å_of_the_guest_xyz": "O 1.91 0.09 -0.92; O -2.05 -0.23 0.97; O 1.68 -1.77 1.68; Si 2.01 -0.65 -2.42; O -2.52 1.97 -0.52; Si -1.94 -0.88 2.50; Si 3.27 0.30 0.11; O -0.72 -1.88 2.60; Si -3.16 0.96 0.57; O 0.77 -0.33 -3.41; O -1.11 3.13 1.23"}, "hops": [{"top_eV": 1.9, "neighbours_at_the_top_Å": "O 2.12, O 2.28", "next_site_eV": 0.45, "neighbours_there_Å": "O 1.95, Si 2.52, O 2.74", "guest_moves_Å": 1.7, "film's_largest_move_Å": 1.9}, {"top_eV": 1.61, "neighbours_at_the_top_Å": "O 2.26", "next_site_eV": 1.08, "neighbours_there_Å": "O 1.97, Si 2.49", "guest_moves_Å": 11.3, "film's_largest_move_Å": 1.4, "lesser_sites_passed": 6}], "film's_bonds_changed_at_the_end": {"broken": {"Si–O": 1}, "made": {"Si–O": 1}}, "lasting_change_in_the_film_eV": 0.0}}}, "doubts": ["Some of these results are doubtful; see the notes after them."], "notes_on_the_results": {"doubts": ["In cell 2 the single points put the barrier far from the search's own, so an electronic state probably differs."]}, "run_times": ["further relaxations at one charge, in r²SCAN at the searches' cutoff, in our DFT code, 2 runs (109 atoms): 150 to 167 s each on one H100.", "a stretch of the search for hops, in r²SCAN at the searches' cutoff, in our DFT code, 4 runs (109 atoms): 782 to 1,205 s each on one H100.", "searches for saddles and their ends with a learned potential, and not DFT, 4 runs (109 atoms): 176 to 391 s each on one shared H100.", "saddles from proposed paths, in r²SCAN at the searches' cutoff, in our DFT code, 2 runs (109 atoms): 596 to 639 s each on one H100.", "single points in r²SCAN, with the search for lower states, in our DFT code, 5 runs (108 to 109 atoms): 147 to 478 s each on 8 vCPUs (AMD EPYC 9755).", "single points in r²SCAN, then r²SCAN+rVV10, then PBEsol, with the search for lower states, in our DFT code, 4 runs (109 atoms): 192 to 262 s each on 8 vCPUs (AMD EPYC 9755).", "single points in HSE06, then DD-PBE0, with the search for lower states, in our DFT code, 4 runs (109 atoms): 27 to 61 s each on one H100.", "relaxations of the film with the guest taken out, in r²SCAN at the searches' cutoff, in our DFT code, 2 runs (108 atoms): 145 to 218 s each on 4 vCPUs (AMD EPYC 9755).", "bands that could complete a lower chain, in r²SCAN at the searches' cutoff, in our DFT code (109 atoms): 218 s on one H100."]}